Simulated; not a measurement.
{"formula": "GeO2", "space_group": "Pna2_1", "property": "surface energy and band edges", "of": {"face": "(0 1 0)", "termination": "O, with Ge at 0.35 Å, O at 0.67 Å and O at 1.81 Å beneath it as cut"}, "method": {"name": "r²SCAN on a slab, with HSE06 for the band edges that are marked so", "program": "dft", "known_error": "In our tests on ten faces, ionisation energies were on average 0.4 eV off in HSE06 and 0.8 in r²SCAN, and up to 1.1 and 1.7 too low (MgO), and seven faces' affinities 0.3 and 0.4 eV off on average, and up to 0.9 and 1.2; the surface energy is untested."}, "notes": ["The cut parts groups that share a corner in the crystal, and leaves the bridging O on only one of them. Such a face may bond again in a way that wasn't found, and lie much lower.", "The band edges are the crystal's own, and leave out the face's states in the gap.", "The cut breaks 7.7 Ge–O (1.75 Å) bonds per nm², for the two new faces together.", "The slab is bare and stoichiometric. A learned potential (PET-OMat) chose its cut and starting positions, from which r²SCAN relaxed it, with its middle held. A reconstruction may have been missed.", "The remaining notes are on the crystal's structure and ground state.", "The gap in r²SCAN is typically 20 to 30% too narrow, by our tests."], "caution": "Some of these results are doubtful; see the notes after them.", "structure": {"cell": {"a": 5.147, "b": 7.116, "c": 5.051}, "sites": [["Ge", "4a", 0.0668, 0.1247, 0], ["O", "4a", 0.0287, 0.08, 0.3379], ["O", "4a", 0.1111, 0.674, 0.4196]], "relaxed_in": "r²SCAN", "starting_structure": "a calculated one from the Alexandria database", "slab": {"atoms": 36, "thickness_A": 21.3, "surface_cell": {"a": 5.05, "b": 5.15, "gamma": 90.0}}}, "values": {"surface_energy_J_per_m2": 1.6, "ionisation_energy_eV": 9.76, "electron_affinity_eV": 5.35, "ionisation_energy_hse06_eV": 10.71, "electron_affinity_hse06_eV": 5.05, "gap_at_face_eV": 2.83, "filled_surface_states_above_valence_top_eV": 1.58, "tensile_surface_stress_averaged_over_directions_N_per_m": 0.4, "outer_atoms_move_out_from_slab_middle_A": {"O": -0.02}}, "ground_state": {"method": "r²SCAN", "program": "dft", "energy_above_hull_meV_per_atom": 73, "magnetic_order": "none"}, "notes_on_the_results": {"notes": ["The face's states suggest that broken Ge–O bonds are left dangling, and a face that rebonds can have a far lower energy and other band edges.", "Another cut of this face gives 1.66 J/m².", "The remaining notes are on the crystal's structure and ground state.", "The crystal lies 73 meV per atom above another structure of this formula, one from the Materials Project in space group P4_2/mnm."]}, "run_times": {"this_property": ["The learned potential PET-OMat, first guess at the structure, which DFT may not use (12 atoms): 8 s on 4 vCPUs (Intel Xeon).", "The learned potential PET-OMat, screening and relaxations of candidate slabs, 3 runs (at most 128 atoms): from 72 s (1 face) to 8.3 min (12 faces) on 16 vCPUs, summing to 11 min.", "r²SCAN single point, 7 runs: from 10 s (36 atoms, 16 k-points, cell with vacuum) to 3.0 min (60 atoms, 77 k-points, cell with vacuum) on 16 vCPUs, summing to 5.7 min.", "r²SCAN single point, 11 runs: from 6 s (12 atoms, 72 k-points) to 44 s (36 atoms, 12 k-points, cell with vacuum) on 4 vCPUs, summing to 3.7 min.", "r²SCAN relaxation in a fixed cell, 8 runs (cell with vacuum): from 16 s (36 atoms, 16 k-points, 5 steps) to 36 s (60 atoms, 8 k-points, 6 steps) on 16 vCPUs, summing to 3.5 min.", "r²SCAN single point with band energies, 4 runs (cell with vacuum): from 29 s (36 atoms, 16 k-points, bands at 28 k-points) to 90 s (36 atoms, 12 k-points, bands at 22 k-points) on 16 vCPUs, summing to 4.4 min.", "r²SCAN single point with band energies, 2 runs (12 atoms, bands at 1 k-point): 5 s (36 k-points) and 5 s (32 k-points) on 4 vCPUs.", "HSE06 single point with band energies (12 atoms, 36 k-points, bands at 3 k-points): 15 s on 16 vCPUs (AMD EPYC).", "HSE06 single point, 4 runs (cell with vacuum): from 17 s (24 atoms, 9 k-points) to 55 s (36 atoms, 6 k-points) on 16 vCPUs, summing to 2.1 min.", "Together these used 7.5 vCPU-hours.", "These runs were for 4 cuts of its faces together."]}}